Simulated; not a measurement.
{"formula": "BiSbTe3", "space_group": "R3m", "property": "point defect", "of": {"defect": "Ce on Bi's site"}, "method": {"name": "r²SCAN+rVV10 supercell at one k-point, searched from several starting structures in PBEsol, corrected for its size, and set against HSE06's band edges", "program": "VASP 6.6.1, with our DFT code for the band edges and the permittivity, and pydefect 0.10.1 for the correction", "known_error": "Levels of a 4f shell weren't checked against measurement, but in r²SCAN Eu's lay 1.1 and 2.9 eV nearer the valence band, in two crystals, than an empirical model of spectra puts them; formation energies were 0.5 eV off for Schottky and Frenkel pairs, nearly all in halides, and a like calculation of neutral oxygen vacancies was 0.8 eV off."}, "notes": ["Charges from +1 to −1 were calculated, in a supercell of 50 atoms whose images lie 11.5 Å apart. There, at one mean-value k-point, away from Γ, VASP relaxed nine defect structures with PBEsol, and then, with r²SCAN+rVV10, the best at each charge that the defect held. A relaxation stops, often at its first step in the second functional, once it is predicted to gain under 4 meV more in the first or 8 meV in the second, and that gain is counted. One that runs out of steps may have up to 50 meV left. The size correction (after Kumagai and Oba) uses a static permittivity of 23 to 150 by axis, from our DFT code's perturbation theory with r²SCAN. That functional gives this crystal a direct gap of only 0.51 eV, so the permittivity is a rough one, from a coarse k-mesh that avoids the points of high symmetry.", "Only the nearest neighbours are listed, so longer bonds may be left out.", "The remaining notes are on the crystal's structure and ground state.", "Without spin–orbit coupling, the gap in r²SCAN+rVV10 of a compound of Pb, Bi or Po can be far wider than the real one, as it is in PbTe and Bi₂Te₃.", "With spin–orbit coupling a gap in r²SCAN+rVV10 is usually too narrow, so it needn't be nearer the real one than the gap without."], "caution": "Some of these results are doubtful; see the notes after them.", "values": {"stable_charges": null, "transition_levels": null, "formation_energy_with_fermi_level_at_valence_band_top_eV": null, "formation_energy_with_fermi_level_in_mid_gap_eV": null}, "structure": {"cell": {"a": 4.338, "c": 31.251}, "sites": [["Bi", "3a", 0, 0, 0], ["Sb", "3a", 0, 0, 0.2046], ["Te", "3a", 0, 0, 0.3893], ["Te", "3a", 0, 0, 0.6006], ["Te", "3a", 0, 0, 0.8181]], "relaxed_in": "r²SCAN+rVV10", "starting_structure": "a calculated one from the Materials Project"}, "ground_state": {"method": "r²SCAN+rVV10", "program": "our DFT code", "energy_above_hull_meV_per_atom": 2, "magnetic_order": "none"}, "notes_on_the_results": {"notes": ["The band edges are HSE06's, by our DFT code, 0.6 eV apart. Aligned by the mean electrostatic potential, HSE06's valence-band top lies 0.14 eV below r²SCAN+rVV10's, and its conduction-band bottom 0.03 eV above r²SCAN+rVV10's, whose gap is 0.47 eV with the supercell's settings. Spin–orbit coupling is left out, and may narrow that gap by up to about 1 eV. Unless it is said below, a deep level stays put while those edges move, so its depth changes by that edge's shift.", "The defect's levels aren't settled, since at a charge of 0 a run didn't finish or didn't settle.", "The study goes on without counting those runs of the defect, so none of the numbers below is settled. The states that are counted give no level in the gap.", "At a charge of 0, with one unpaired electron and 92% of the atoms' spin on one Ce, it has 6 Te at 3.19 Å, where Bi had 6 Te at 3.05 to 3.25 Å.", "Formation energy, not settled: 0.63 eV with the Fermi level in mid-gap (0.63 eV at the valence-band top and 0.63 eV at the conduction-band bottom), under the conditions of growth that favour the defect most, with chemical potentials, counted from the elements at 0 K, of −4.11 eV for Ce and −0.34 eV for Bi, in equilibrium with elemental Sb, solid BiSb₃Te₆ from the Materials Project and solid Ce₁₀Te₁₉ from the Materials Project. These energies put the crystal 2 meV per atom above its competing phases of other formulas, which is within the functional's error, so it is taken as level with them, which narrows the chemical potentials' range or fixes them.", "At a charge of 0 at least one starting structure didn't settle, or rearranged the whole cell, and is left out. Where Ce has a partly filled d or f shell, its levels are less sure, since r²SCAN misplaces such a shell. Spin–orbit coupling is left out, though it is strong in the f shell of Ce. Not every starting structure settled in the search for a distortion that traps an electron at a charge of +1, so a lower state at a charge of 0 may have been missed. At a charge of −1 the extra electrons spread widely from each of the search's usual starting structures that settled in PBEsol, whose conduction band lies too low. So four distorted starting structures were relaxed again at a k-point where that band lies 0.39 eV higher. None gave a settled structure with those electrons localised in the gap. A DX centre isn't ruled out.", "These further numbers aren't settled. At a charge of 0 the search for a trapped electron found one that is bound by 0.63 eV, but its level reached the gap's other edge, where this method can't follow it."]}, "run_times": {"this_property": ["Our DFT code, r²SCAN single point, 2 runs (5 atoms): 9 s (64 k-points) and 10 s (338 k-points) on 4 vCPUs.", "Our DFT code, r²SCAN single point with band energies, 4 runs (5 atoms): from 8 s (144 k-points, bands at 14 k-points) to 15 s (144 k-points, bands at 88 k-points) on 4 vCPUs, summing to 39 s.", "Our DFT code, HSE06 single point with band energies (5 atoms, 100 k-points, bands at 9 k-points): 97 s on 16 vCPUs (AMD EPYC).", "Our DFT code, r²SCAN DFPT permittivity and Born charges with their ground state (5 atoms, 50 k-points): 2.5 min on 4 vCPUs (AMD EPYC).", "Our DFT code, r²SCAN DFPT Γ-point phonons with their ground state (5 atoms, 50 k-points): 6.8 min on 4 vCPUs (Intel Xeon 6975P-C).", "pydefect, finite-size charge corrections, 17 runs: 2 to 3 s each on 4 vCPUs, summing to 48 s.", "Its runs, timed or not, include those on the perfect crystal, and any on an element, but not those behind its hull of competing phases."]}}